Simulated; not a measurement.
{"reaction": "[Ni(C₃H₄N₂)₂(H₂O)₄]²⁺ + C₃H₄N₂ ⇌ [Ni(C₃H₄N₂)₃(H₂O)₃]²⁺ + H₂O", "what": "Binding of C₃H₄N₂, to give Ni(II) with 3 × imidazole, at a net charge of +2", "ligand": {"name": "imidazole", "as_a_neutral_molecule": "C₃H₄N₂", "SMILES_without_its_movable_protons,_and_with_its_donors_numbered": "c1c[n-:1]c[n:2]1"}, "about": "An equilibrium in water at 25 °C and infinite dilution, of the sort that decides what wet etches, cleans and polishes dissolve and keep in solution. A complex here has one central atom, and is given in its lowest form found, with whatever number of bound waters that has. Ions and ligands are crossed to fill series, so many of these species would really precipitate, polymerise or react further, or form too slowly to be seen, and none of that is considered.", "series": ["Binding of C₃H₄N₂, to give M(II) with 3 × imidazole, at a net charge of +2", "Binding of L, with a charge of 0, to give Ni(II) with 3 × L, at a net charge of +2", "Binding of C₃H₄N₂, to give Ni(II) with n × imidazole, at a net charge of +2"], "method": {"solvent": "There are two models of the water, both inside a continuum. The fuller one gives each solute 12 explicit outer waters, beyond any that are bound to its centre. The other has no outer waters. The continuum has no hydrogen bonds, and hydrates small or highly charged ions too weakly, so without outer waters a reaction that neutralises charge is often too favourable by many powers of ten.", "structures": "The learned potential OrbMol-v2, with a cheap continuum and corrections from DFT, searched the number of bound waters, the donors, the protons' places, the shape and the conformation. The lowest forms were then relaxed in B3LYP-D4 by PySCF, in C-PCM water with SMD's radii, with def2-SVP on H to F, def2-TZVP on heavier atoms (less the main groups' f functions), and diffuse functions on N, chalcogens and halogens. They were ranked by their free energy in ωB97M-V, the main method, less 8 kJ/mol for each bound water, which is our estimate of its gain from outer waters. The lowest was given outer waters, as were any close second and any likely form with one or two more bound waters, which may last only among outer ones. The lowest of those was then taken, by that method and the potential's vibrations, or by DFT's own where those were in doubt. It's used in every method. The model with no outer waters uses the form from which that cluster was begun, which needn't be its own lowest. Except under its clusters, a species is described below as it is with no outer waters.", "outer_waters": "The learned potential searched about 250 arrangements of the outer waters on that form, and B3LYP-D4 relaxed the whole of the likeliest cluster in which the solute keeps its protons and ligands. Its vibrations are from one-sided differences of DFT's forces, less the potential's estimate of their anharmonic error. A solute X has the chemical potential of X(H₂O)₁₂, less that of (H₂O)₁₂ at a twelfth of the liquid's concentration. One minimum so stands for the liquid's many arrangements. Bound waters may come off as it relaxes, which leaves more than 12 outer ones, and those further ones are subtracted at water's own chemical potential. The solute's conformation isn't searched again among the waters, so it may keep an inner hydrogen bond that they would really open. A free ligand, or an ion with only water's ligands, usually has the mean of two or three independent searches. Any CCSD(T) value with outer waters is ωB97M-V's, plus what CCSD(T) changes in the reaction without them, in which each proton is for this counted as H₃O⁺ less H₂O. There is none if a species has another form among the waters.", "free_energies": "All methods share the terms for nuclear motion: a rigid rotor with B3LYP-D4's unscaled harmonic vibrations, from differences of its forces, with Grimme's free-rotor entropy for modes under about 100 cm⁻¹. Small imaginary wavenumbers, which waters' nearly free turns often give, count as real. The terms include the spin's multiplicity and the symmetry number, which for a complex and its clusters is that of its donors on the nearest ideal polyhedron, halved if it's chiral and its ligand isn't. A linear complex has the whole molecule's, if that is larger. Other forms, conformers and orbital degeneracy aren't counted. Solutes are at 1 mol/L, and water is the pure liquid.", "energies": "Final energies are single points by PySCF, in the def2-TZVPD basis with density fitting, in SMD's continuum of water at 25 °C, with SMD18's radii for Br and I and at least 2 Å for each metal. Elements past Kr have def2's scalar-relativistic core potentials, and there is no other relativity, no spin–orbit coupling and no counterpoise correction. The second continuum is C-PCM, with 1.2 times the van der Waals radii (1.32 Å for H, and at least 2.4 Å for metals) and no surface tensions. The values in a vacuum are on the same structures. There most ions with two or more negative charges don't bind their last electrons, which only the basis holds in. Open shells are unrestricted. Several fillings of the centre's open shell were tried where its levels lie close. ", "water": "With outer waters, a water molecule's chemical potential is the step from (H₂O)₁₂ to (H₂O)₁₃, by the means of about 16 searches of each. Without them, it's that of one molecule in the continuum, at 55.34 mol/L.", "properties": "Charges, spins and Wiberg's bond orders are of ωB97M-V's orbitals in SMD, in intrinsic atomic orbitals that are built on the free atoms' Hartree–Fock orbitals. The frontier levels are that calculation's too, where the lowest empty one is often a diffuse state, and the dipole is about the centre of mass.", "tests": "Of 464 species that were searched again with twice the starts, 13 came out over 14 kJ/mol lower with outer waters, which is 2.5 powers of ten in a constant, and 13 as much higher. The largest fall was 25 kJ/mol. Of 925 searches of outer waters on ions that had several, 1 ended over 25 kJ/mol above their middle one, or the lower of two. Such a stray is left out, but wouldn't be noticed in a complex with a ligand, which nearly always has only one. In 189 reactions with no outer waters, ωB97M-V/def2-QZVPPD was 2.9 kJ/mol from the main method on average (4.2% of their free energies' mean size). In 189 reactions with no outer waters, ωB97M-V by Psi4 was 0.9 kJ/mol from the main method on average (1.3% of their free energies' mean size).", "runs": "The runs below include those on rival forms, whose warnings needn't apply to the forms that are used."}, "results": [{"model": "with 12 outer waters", "equation": "[Ni(C₃H₄N₂)₂(H₂O)₄]²⁺ + C₃H₄N₂ ⇌ [Ni(C₃H₄N₂)₃(H₂O)₃]²⁺ + H₂O", "known_error": "Against 553 binding constants that were measured, or follow from measured constants, ωB97M-V's values with 12 outer waters were 2.5 powers of ten off on average (50% of their mean size), with a mean error of +1.8. The other methods' average misses were: PBE0-D3(BJ) 3.3, r²SCAN-D4 2.9, CCSD(T) 2.5 (on 131). Between like-charged cases that differ only in the ion or the ligand, the 2741 changes were off by 67% of their measured mean size, and 92% of the 1754 of a power of ten or more had the right sign. Within one oxidation state, the 2708 changes were off by 67% of their measured mean size, and 92% of the 1736 of a power of ten or more had the right sign. The check of ωB97M-V, whose marks were 2 powers of ten, 50% and 85%, was missed. For the 270 with a ligand that we class, like this one, as binding by one donor, the mean error was +0.3, with a standard deviation of 1.9. For the 78 with this case's charges, the mean error was +2.4, with a standard deviation of 1.8. For the 43 with this ion, the mean error was +3.4, with a standard deviation of 2.5. For the 24 with this ligand, the mean error was +1.0, with a standard deviation of 1.2.", "scatter": "Independent searches of one solute's outer waters scatter by about 6 kJ/mol, which here is a standard deviation of about 1.5 in the value.", "log₁₀ K of binding": {"ωB97M-V": 2.5, "PBE0-D3(BJ)": 2.2, "r²SCAN-D4": 2.3}, "agreement": "The 3 methods agree in sign, and span 0.3, or 12% of ωB97M-V's value. They share the structures and the model of the water, whose errors aren't in that spread."}, {"model": "with no outer waters", "equation": "[Ni(C₃H₄N₂)₂(H₂O)₄]²⁺ + C₃H₄N₂ ⇌ [Ni(C₃H₄N₂)₃(H₂O)₃]²⁺ + H₂O", "known_error": "Against 553 binding constants that were measured, or follow from measured constants, ωB97M-V's values with no outer waters were 9.3 powers of ten off on average (185% of their mean size), with a mean error of +9.3. The other methods' average misses were: PBE0-D3(BJ) 10.0, r²SCAN-D4 10.1, LC-ωPBE-D3(BJ) 10.4, CCSD(T) 9.1 (on 188). Between like-charged cases that differ only in the ion or the ligand, the 2741 changes were off by 121% of their measured mean size, and 93% of the 1754 of a power of ten or more had the right sign. Within one oxidation state, the 2708 changes were off by 120% of their measured mean size, and 93% of the 1736 of a power of ten or more had the right sign. The check of ωB97M-V, whose marks were 2 powers of ten, 50% and 85%, was missed. For the 270 with a ligand that we class, like this one, as binding by one donor, the mean error was +6.9, with a standard deviation of 5.1. For the 78 with this case's charges, the mean error was +4.3, with a standard deviation of 3.5. For the 43 with this ion, the mean error was +9.3, with a standard deviation of 5.4. For the 24 with this ligand, the mean error was +1.2, with a standard deviation of 1.1.", "log₁₀ K of binding": {"ωB97M-V": 2.2, "PBE0-D3(BJ)": 2.1, "r²SCAN-D4": 1.9, "LC-ωPBE-D3(BJ)": 2.9}, "agreement": "The 4 methods agree in sign, and span 1.0, or 45% of ωB97M-V's value. They share the structures and the model of the water, whose errors aren't in that spread.", "in_another_continuum": {"ωB97M-V in C-PCM": 4.7}}], "free_energy's_parts_kJ_per_mol": {"ωB97M-V energy in a vacuum": -111.1, "ωB97M-V SMD solvation": 76.4, "B3LYP-D4 nuclear motion, with spin and symmetry": 21.9, "total with no outer waters": -12.7, "ωB97M-V change to the model with outer waters": -1.8, "total with 12 outer waters": -14.5}, "species": [{"species": "[Ni(C₃H₄N₂)₂(H₂O)₄]²⁺", "spin": "triplet", "spins_tried": ["triplet", "singlet"], "ωB97M-V_⟨S²⟩": 2.004, "coordination_number": 6, "shape": "octahedral", "opposite_each_other": ["H₂O and H₂O", "H₂O and ring N of C₃H₄N₂", "H₂O and ring N of C₃H₄N₂"], "bonds_to_the_centre": [{"donor": "ring N of C₃H₄N₂", "B3LYP-D4_lengths_Å": [2.044, 2.046], "ωB97M-V_bond_orders": [0.24, 0.24]}, {"donor": "H₂O", "B3LYP-D4_lengths_Å": [2.13, 2.13, 2.134, 2.142], "ωB97M-V_bond_orders": [0.15, 0.14, 0.14, 0.14]}], "ωB97M-V_charges_e": {"Ni": 1.37, "C₃H₄N₂, on average": 0.14, "H₂O, on average": 0.09}, "ωB97M-V_spin_on_the_centre": 1.76, "the_ligands'_movable_protons_are_on": {"ring N": 2}, "most_positive_proton": {"on": "O", "ωB97M-V_charge_e": 0.431, "B3LYP-D4_bond_length_Å": 0.971}, "ωB97M-V_levels_eV": {"highest filled": -9.182, "lowest empty": 0.516}, "ωB97M-V_dipole_D": 4.43, "ωB97M-V_SMD_solvation_energy_kJ_per_mol": -760.2, "B3LYP-D4_zero_point_energy_kJ_per_mol": 644.7, "symmetry_number": 2, "searched": {"relaxations by the learned potential": 1320, "constitutions ranked by DFT": 31, "forms that DFT began to relax": 21}, "its_clusters_with_outer_waters": [{"hydrogen_bonds_given_to_the_outer_waters": 9, "hydrogen_bonds_taken_from_them": 1, "ωB97M-V_charge_on_them_e": 0.51, "B3LYP-D4_bonds_to_the_centre_Å": {"ring N of C₃H₄N₂": [2.051, 2.064], "H₂O": [2.112, 2.128, 2.142, 2.147]}, "ωB97M-V_chemical_potential_less_that_with_no_outer_waters_kJ_per_mol": -18.6}]}, {"species": "C₃H₄N₂", "spin": "singlet", "the_ligands'_movable_protons_are_on": {"ring N": 1}, "most_positive_proton": {"on": "N", "ωB97M-V_charge_e": 0.364, "B3LYP-D4_bond_length_Å": 1.018}, "ωB97M-V_most_negative_donor's_charge_e": -0.49, "ωB97M-V_levels_eV": {"highest filled": -8.855, "lowest empty": 1.302}, "ωB97M-V_dipole_D": 5.42, "ωB97M-V_SMD_solvation_energy_kJ_per_mol": -39.2, "B3LYP-D4_zero_point_energy_kJ_per_mol": 186.9, "symmetry_number": 1, "searched": {"relaxations by the learned potential": 132, "constitutions ranked by DFT": 1, "forms that DFT began to relax": 1}, "its_clusters_with_outer_waters": [{"hydrogen_bonds_given_to_the_outer_waters": 1, "hydrogen_bonds_taken_from_them": 1, "ωB97M-V_charge_on_them_e": -0.06, "ωB97M-V_chemical_potential_less_that_with_no_outer_waters_kJ_per_mol": 12.3}, {"hydrogen_bonds_given_to_the_outer_waters": 1, "hydrogen_bonds_taken_from_them": 2, "ωB97M-V_charge_on_them_e": -0.07, "ωB97M-V_chemical_potential_less_that_with_no_outer_waters_kJ_per_mol": 14.3}, {"hydrogen_bonds_given_to_the_outer_waters": 1, "hydrogen_bonds_taken_from_them": 2, "ωB97M-V_charge_on_them_e": -0.08, "ωB97M-V_chemical_potential_less_that_with_no_outer_waters_kJ_per_mol": 11.4}]}, {"species": "[Ni(C₃H₄N₂)₃(H₂O)₃]²⁺", "spin": "triplet", "spins_tried": ["triplet", "singlet"], "ωB97M-V_⟨S²⟩": 2.004, "coordination_number": 6, "shape": "octahedral", "opposite_each_other": ["H₂O and ring N of C₃H₄N₂", "H₂O and ring N of C₃H₄N₂", "H₂O and ring N of C₃H₄N₂"], "bonds_to_the_centre": [{"donor": "ring N of C₃H₄N₂", "B3LYP-D4_lengths_Å": [2.061, 2.062, 2.063], "ωB97M-V_bond_orders": [0.23, 0.22, 0.22]}, {"donor": "H₂O", "B3LYP-D4_lengths_Å": [2.165, 2.165, 2.167], "ωB97M-V_bond_orders": [0.13, 0.13, 0.13]}], "ωB97M-V_charges_e": {"Ni": 1.35, "C₃H₄N₂, on average": 0.13, "H₂O, on average": 0.08}, "ωB97M-V_spin_on_the_centre": 1.74, "the_ligands'_movable_protons_are_on": {"ring N": 3}, "most_positive_proton": {"on": "O", "ωB97M-V_charge_e": 0.427, "B3LYP-D4_bond_length_Å": 0.971}, "ωB97M-V_levels_eV": {"highest filled": -9.179, "lowest empty": 0.551}, "ωB97M-V_dipole_D": 7.09, "ωB97M-V_SMD_solvation_energy_kJ_per_mol": -692.2, "B3LYP-D4_zero_point_energy_kJ_per_mol": 772.3, "symmetry_number": 3, "searched": {"relaxations by the learned potential": 528, "constitutions ranked by DFT": 14, "forms that DFT began to relax": 19}, "other_forms": [{"form": "[Ni(C₃H₄N₂)₃(H₂O)₂]²⁺", "spin": "triplet", "shape": "square pyramidal", "donors": {"ring N of C₃H₄N₂": 3, "H₂O": 2}, "the_ligands'_movable_protons_are_on": {"ring N": 3}, "free_energy_above_it_with_no_outer_waters_kJ_per_mol": {"ωB97M-V": 19.0, "PBE0-D3(BJ)": 8.8, "r²SCAN-D4": 16.5, "LC-ωPBE-D3(BJ)": 5.8}}, {"form": "[Ni(C₃H₄N₂)₃(H₂O)]²⁺", "spin": "singlet", "shape": "square planar", "donors": {"ring N of C₃H₄N₂": 3, "H₂O": 1}, "the_ligands'_movable_protons_are_on": {"ring N": 3}, "free_energy_above_it_with_no_outer_waters_kJ_per_mol": {"ωB97M-V": 73.0, "PBE0-D3(BJ)": 62.3, "r²SCAN-D4": 57.0, "LC-ωPBE-D3(BJ)": 32.6}}], "B3LYP-D4_harmonic_wavenumbers_cm⁻¹": "23 27 40 42 48 56 92 100 103 109 115 124 146 151 160 176 183 185 190 193 203 223 225 255 282 283 302 406 407 422 542 548 552 614 616 617 659 661 662 688 690 690 764 766 767 858 861 866 892 894 895 932 933 933 958 958 959 1071 1073 1076 1095 1102 1103 1136 1137 1144 1198 1200 1202 1277 1278 1279 1376 1377 1378 1457 1458 1460 1532 1534 1536 1574 1576 1576 1579 1579 1579 3276 3276 3277 3289 3290 3290 3294 3294 3294 3598 3599 3600 3752 3753 3755 3831 3832 3832", "B3LYP-D4_atoms_Å": "Ni 0.000 0.000 0.000; C -3.381 1.859 -1.781; C -2.781 1.033 -0.864; N -1.412 1.084 -1.037; C -1.186 1.924 -2.038; N -2.353 2.411 -2.511; H -4.423 2.099 -1.974; H -3.239 0.411 -0.101; H -0.212 2.192 -2.440; C -2.827 -1.379 2.867; C -1.914 -0.469 2.394; N -1.379 -0.940 1.212; C -1.954 -2.111 0.971; N -2.834 -2.407 1.951; H -3.456 -1.387 3.753; H -1.612 0.483 2.818; H -1.767 -2.755 0.116; C -0.464 -2.867 -3.105; C -0.798 -1.708 -2.449; N 0.055 -1.534 -1.377; C 0.889 -2.565 -1.382; N 0.605 -3.389 -2.413; H -0.881 -3.354 -3.983; H -1.590 -0.999 -2.673; H 1.689 -2.744 -0.668; O 1.554 -0.931 1.189; O 0.169 1.673 1.363; O 1.613 0.942 -1.095; H 1.027 1.730 1.813; H 2.368 -0.407 1.254; H 2.202 1.475 -0.537; H -2.449 3.076 -3.277; H 2.192 0.292 -1.525; H -3.403 -3.250 1.998; H 0.062 2.525 0.912; H 1.268 -1.069 2.107; H 1.103 -4.249 -2.636", "its_clusters_with_outer_waters": [{"hydrogen_bonds_given_to_the_outer_waters": 6, "hydrogen_bonds_taken_from_them": 1, "ωB97M-V_charge_on_them_e": 0.35, "B3LYP-D4_bonds_to_the_centre_Å": {"ring N of C₃H₄N₂": [2.075, 2.075, 2.084], "H₂O": [2.137, 2.148, 2.158]}, "ωB97M-V_chemical_potential_less_that_with_no_outer_waters_kJ_per_mol": -16.7}], "the_first_cluster's_B3LYP-D4_atoms_Å": "Ni 0.000 0.000 0.000; C -3.048 2.023 -2.191; C -2.590 1.015 -1.378; N -1.224 1.137 -1.232; C -0.858 2.196 -1.939; N -1.935 2.756 -2.533; H -4.042 2.277 -2.549; H -3.148 0.219 -0.894; H 0.153 2.580 -2.039; C -3.326 -1.343 2.344; C -2.393 -0.402 1.982; N -1.608 -0.907 0.967; C -2.054 -2.130 0.715; N -3.091 -2.427 1.528; H -4.116 -1.337 3.090; H -2.237 0.589 2.393; H -1.665 -2.814 -0.034; C -0.102 -2.860 -3.161; C -0.482 -1.684 -2.562; N 0.190 -1.552 -1.364; C 0.960 -2.628 -1.243; N 0.810 -3.440 -2.310; H -0.394 -3.324 -4.100; H -1.186 -0.933 -2.908; H 1.619 -2.844 -0.407; O 1.302 -1.001 1.385; O -0.047 1.661 1.343; O 1.769 0.833 -0.913; H 0.110 1.426 2.294; H 1.927 -0.367 1.807; H 2.374 1.380 -0.354; H -1.919 3.584 -3.126; H 2.312 0.105 -1.251; H -3.609 -3.303 1.529; H 0.508 2.457 1.178; H 0.769 -1.325 2.148; H 1.300 -4.339 -2.459; O -2.356 3.096 1.402; H -3.089 2.659 0.943; H -1.582 2.488 1.290; O 4.125 -1.308 4.041; H 4.585 -1.811 3.351; H 3.728 -0.535 3.573; O 3.283 2.450 0.669; H 2.644 3.199 0.742; H 4.122 2.826 0.362; O 0.042 -1.632 3.755; H 0.709 -2.114 4.310; H -0.797 -2.108 3.839; O 0.259 1.114 3.968; H 0.058 0.151 3.999; H -0.576 1.595 4.176; O 2.072 -2.735 5.168; H 2.841 -2.265 4.755; H 2.220 -3.674 4.982; O 2.856 0.799 2.822; H 3.090 1.461 2.132; H 2.072 1.144 3.293; O 2.131 -5.922 -2.803; H 1.921 -6.618 -2.160; H 3.100 -5.863 -2.785; O -2.042 2.662 4.190; H -2.276 2.825 3.248; H -2.825 2.236 4.571; O -1.021 5.106 -0.019; H -1.619 4.475 0.442; H -1.246 5.995 0.338; O 1.223 4.131 1.088; H 0.444 4.562 0.636; H 1.249 4.514 1.978; O -1.536 7.671 0.942; H -1.648 7.706 1.905; H -2.350 8.065 0.590"}], "run_times": ["a search by a learned potential (OrbMol-v2, with a cheap continuum), with single points by B3LYP-D4 in C-PCM water in PySCF, 2 runs (28 to 31 atoms): 333 to 617 s each on 16 vCPUs (AMD EPYC, Intel Xeon).", "relaxation of the likeliest forms by B3LYP-D4 in C-PCM water, in PySCF, 4 runs (31 to 37 atoms): 1,550 to 3,788 s each on 16 vCPUs (AMD EPYC, Intel Xeon).", "a search by a learned potential (OrbMol-v2, with a cheap continuum), with single points and forces by B3LYP-D4 in C-PCM water in PySCF, 6 runs (28 to 37 atoms): 535 to 1,288 s each on 16 vCPUs (AMD EPYC, Intel Xeon).", "relaxation of the likeliest forms by B3LYP-D4 in C-PCM water, in PySCF (25 atoms): 999 s on 8 vCPUs (AMD EPYC).", "a search by a learned potential (OrbMol-v2, with a cheap continuum), with single points by B3LYP-D4 in C-PCM water in PySCF, 2 runs (3 to 9 atoms): 18 to 55 s each on 8 vCPUs (AMD EPYC).", "relaxation of the likeliest forms by B3LYP-D4 in C-PCM water, in PySCF, 2 runs (3 to 9 atoms): 17 to 33 s each on 4 vCPUs (AMD EPYC).", "vibrations by B3LYP-D4 in C-PCM water, in PySCF, 2 runs (3 to 9 atoms): 5 to 77 s each on 4 vCPUs (AMD EPYC).", "def2-TZVPD single points in PySCF, in four functionals in SMD water, and in ωB97M-V also in C-PCM and a vacuum, 4 runs (3 to 25 atoms): 11 to 1,684 s each on 4 vCPUs (AMD EPYC).", "def2-TZVPD single points in PySCF, in four functionals in SMD water, and in ωB97M-V also in C-PCM and a vacuum, 7 runs (31 to 34 atoms): 1,186 to 2,619 s each on 8 vCPUs (AMD EPYC).", "vibrations by B3LYP-D4 in C-PCM water, in PySCF, 5 runs (31 to 37 atoms): 921 to 1,813 s each on 32 vCPUs (AMD EPYC, Intel Xeon).", "a search of outer waters by a learned potential (OrbMol-v2, with a cheap continuum), 5 runs (45 to 73 atoms): 758 to 2,306 s each on 32 vCPUs (AMD EPYC, Intel Xeon).", "relaxation with outer waters by B3LYP-D4 in C-PCM water, in PySCF, 2 runs (67 to 73 atoms): 1,883 to 2,424 s each on 32 vCPUs (AMD EPYC, Intel Xeon).", "vibrations with outer waters by B3LYP-D4 in C-PCM water, in PySCF, 18 runs (45 to 73 atoms): 1,220 to 5,072 s each on 32 vCPUs (AMD EPYC, Intel Xeon).", "def2-TZVPD single points in PySCF, in three functionals in SMD water (67 atoms): 2,119 s on 32 vCPUs (AMD EPYC).", "relaxation with outer waters by B3LYP-D4 in C-PCM water, in PySCF, 3 runs (45 atoms): 362 to 389 s each on 16 vCPUs (AMD EPYC, Intel Xeon).", "def2-TZVPD single points in PySCF, in three functionals in SMD water, 3 runs (45 atoms): 519 to 800 s each on 16 vCPUs (AMD EPYC, Intel Xeon).", "def2-TZVPD single points in PySCF, in four functionals in SMD water, and in ωB97M-V also in C-PCM and a vacuum, 3 runs (37 atoms): 1,349 to 1,676 s each on 16 vCPUs (AMD EPYC).", "vibrations by B3LYP-D4 in C-PCM water, in PySCF (31 atoms): 2,116 s on 16 vCPUs (Intel Xeon).", "def2-TZVPD single points in PySCF, in three functionals in SMD water (73 atoms): 2,602 s on 60 vCPUs (Intel Xeon)."]}